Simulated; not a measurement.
{"formula": "Ba3Er2P4S16", "space_group": "Pbcn", "property": "relaxed structure and ground state", "method": {"name": "r²SCAN", "program": "our DFT code", "in_general": "The crystal is relaxed with density functional theory in our DFT code, a plane-wave PAW code, using r²SCAN, a meta-GGA functional, with spin. DFT starts from a learned potential's guess (PET-MAD or PET-OMat) where that lies near the starting structure, and from the starting structure too where the guess goes far. A few collinear magnetic orders are tried wherever a moment survives, and the relaxation keeps the starting symmetry unless such an order lowers it. All this is at 0 K, for perfectly ordered crystals, without zero-point energy, spin–orbit coupling, a Hubbard U or long-range dispersion forces.", "caveats": ["Holding 4f in the core leaves false steps in formation energy. Beyond La's own error against measurement, our sesquioxides in plain r²SCAN are bound too weakly by 0.4 eV for each Pr, 0.25 for Nd and 0.1 for Sm, and too strongly by up to 0.1 for Tb to Er and 0.2 for Tm.", "The steps are smaller in alloys. The energy above competing phases mostly cancels these steps. A frozen 4f shell overstates the lanthanides' contraction. In our r²SCAN tests against measured cells, insulators' volumes were typically 2% too large with Pr or Nd and 1 to 2% too small with Dy to Tm, against 0.5% too large with Y, La or Lu.", "Our PAW files hold the 4f electrons of Er in the core, as those of a trivalent ion, so its 4f moments and levels are left out unless a method treats that shell by name."]}, "notes": ["Er is calculated as trivalent, with its 4f electrons held in the core, so their moment and levels are left out. Its PAW file is pslibrary's, regenerated by Quantum ESPRESSO 7.5's atomic code with an added f projector that was set by agreement with VASP.", "Holding 4f in the core leaves false steps in formation energy. Beyond La's own error against measurement, our sesquioxides in plain r²SCAN are bound too weakly by 0.4 eV for each Pr, 0.25 for Nd and 0.1 for Sm, and too strongly by up to 0.1 for Tb to Er and 0.2 for Tm. Gd's and Lu's, with 4f in the valence, are 0.15 and 0.2 too weak on that scale. The steps are smaller in alloys. The energy above competing phases mostly cancels these steps. A frozen 4f shell overstates the lanthanides' contraction. In our r²SCAN tests against measured cells, insulators' volumes were typically 2% too large with Pr or Nd and 1 to 2% too small with Dy to Tm, against 0.5% too large with Y, La or Lu."], "values": {"volume_Å3_per_atom": 25.16, "density_g_per_cm3": 3.65, "band_gap_eV": 2.75, "least_direct_gap_eV": 2.77, "magnetic_order_without_4f_moments": "none"}, "structure": {"cell": {"a": 19.251, "b": 10.324, "c": 12.657}, "sites": [["Ba", "4c", 0, 0.117, 0.25], ["Ba", "8d", 0.2269, 0.2103, 0.6086], ["Er", "8d", 0.0731, 0.3721, 0.8874], ["P", "8d", 0.102, 0.495, 0.14], ["P", "8d", 0.131, 0.0643, 0.9514], ["S", "8d", 0.0159, 0.3881, 0.0984], ["S", "8d", 0.0321, 0.1217, 0.9152], ["S", "8d", 0.068, 0.3209, 0.6706], ["S", "8d", 0.1472, 0.0709, 0.1125], ["S", "8d", 0.1499, 0.1138, 0.3938], ["S", "8d", 0.1512, 0.4339, 0.2701], ["S", "8d", 0.1666, 0.4955, 0.5138], ["S", "8d", 0.191, 0.2106, 0.8854]], "relaxed_in": "r²SCAN", "starting_structure": "a measured one from the Crystallography Open Database", "before_relaxation": {"space_group": "Pbcn", "cell": {"a": 19.078, "b": 10.241, "c": 12.568}, "sites": [["Ba", "4c", 0, 0.1194, 0.25], ["Ba", "8d", 0.2274, 0.2111, 0.6118], ["Er", "8d", 0.0734, 0.3715, 0.8872], ["P", "8d", 0.1023, 0.4947, 0.1401], ["P", "8d", 0.1311, 0.062, 0.9516], ["S", "8d", 0.0155, 0.3874, 0.0987], ["S", "8d", 0.0315, 0.1196, 0.9151], ["S", "8d", 0.0689, 0.3196, 0.6696], ["S", "8d", 0.1469, 0.0697, 0.1135], ["S", "8d", 0.15, 0.1176, 0.3943], ["S", "8d", 0.1518, 0.4326, 0.2702], ["S", "8d", 0.1676, 0.4948, 0.5137], ["S", "8d", 0.192, 0.2083, 0.8853]]}}, "measured": ["The calculation began from the structure of COD 4000671 (Klawitter et al., Chemistry of Materials, 2005, doi:10.1021/cm051860n)."], "notes_on_the_results": {"notes": ["Relaxed Ba₃Er₂P₄S₁₆: space group Pbcn, 100 atoms in the primitive cell, 25.16 Å³ per atom, 3.65 g/cm³", "Neighbours: Ba1 has 8 S (2 at 3.29, 2 at 3.36 and 4 at 3.41 Å) [distorted BaS₈ cube]. Ba2 has 9 S at 3.25 to 3.57 Å. Er has 8 S at 2.73 to 3.02 Å. P1 and P2 have 4 S at 2.00 to 2.08 Å. S1 and S3 have 1 P at 2.05 to 2.06 Å, 2 Er at 2.80 to 3.02 Å and 1 Ba at 3.36 to 3.41 Å. S2 and S6 have 1 P at 2.00 to 2.05 Å, 1 Er at 2.73 to 2.91 Å and 1 Ba at 3.29 to 3.45 Å. S4 has 1 P at 2.06 Å and 3 Ba (1 at 3.28, 1 at 3.31 and 1 at 3.36 Å). S5 has 1 P at 2.01 Å and 2 Ba at 3.25 and 3.41 Å. S7 and S8 have 1 P at 2.03 to 2.08 Å, 1 Er at 2.77 to 2.82 Å and 2 Ba at 3.25 to 3.57 Å. The shortest Ba–P distance is 3.90 Å.", "Formation energy: −1.378 eV per atom, from bcc Ba (space group Im-3m), hcp Er (space group P6_3/mmc; taken without spin, though weak 5d moments would lower it by about 20 meV per atom), black P (space group Cmce; measured enthalpies usually start from red P or else from white P, which lies higher) and orthorhombic S₈ (space group Fddd).", "Magnetism: no moments survive from a start with parallel spins. Er's 4f moment is left out, since its 4f electrons are held in the core.", "Band gap (r²SCAN): 2.75 eV, indirect, from Γ to a point near k = (0.04, 0.21, 0.22). At their nearest, the two edges' k-points lie 0.17 Å⁻¹ apart. The least direct gap is 2.77 eV, at a point near k = (0, 0, 0.17). Here k is in the reciprocal axes of the conventional cell."]}, "run_times": {"this_calculation": ["The learned potential PET-OMat, first guess at the structure, which DFT may not use (100 atoms): 16 s on 4 vCPUs (AMD EPYC).", "Our DFT code, r²SCAN single point, 2 runs (100 atoms): 92 s (4 k-points, spin-polarised) and 3.1 min (18 k-points) on 16 vCPUs.", "Our DFT code, r²SCAN relaxation (100 atoms, 4 k-points, 6 steps): 1.9 min on 16 vCPUs (Intel Xeon).", "Our DFT code, r²SCAN single point with band energies, 3 runs (100 atoms, 4 k-points): from 69 s (bands at 17 k-points) to 1.9 min (bands at 36 k-points) on 16 vCPUs (AMD EPYC), summing to 4.9 min.", "Together these used 3.1 vCPU-hours."]}}